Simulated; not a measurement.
{"fragment": "CH3OH", "formula": "CH4O", "face": "TiN(100)", "about": "Part of a network of reactions for the thermal atomic layer deposition of TiN on itself. The slab was cut from the crystal at rev-vdW-DF2's lattice (a = 4.230 Å), and is 6.4 Å thick, with its lowest 50% of atoms held and N and Ti outermost. In rev-vdW-DF2 it had the lowest surface energy of 6 endings with the film's own formula, of 6 low-index faces that aren't polar, each in its smallest cell. In rev-vdW-DF2's tests of this slab with Cl, CO and an adatom, a finer k-mesh than the energies' moved an energy of adsorption by up to 0.03 eV (1.4%), a wider cell (where the site was the same) by 0.010 eV (0.5%), and more held layers by 0.12 eV (6.2%), where the percentages are of those energies' mean size. Its low work function can bring the program's warning of density in the vacuum, but 7.5 Å more vacuum moved the energies of NH₃, NH₂ and Br by under 0.001 eV (0.1% of their binding). Vibrations are taken on a rigid slab, so by the reduced mass the stretch of a bond to one of its N, other than H's, can be a quarter or more too low.", "method": "Plane-wave PAW DFT. rev-vdW-DF2 made the structures and vibrations, from starts that learned potentials proposed, and r²SCAN+rVV10, optB88-vdW and RPBE are single points on those structures. optB88-vdW is close kin to rev-vdW-DF2, so their agreement shows little, and RPBE has no dispersion, so it binds large fragments too weakly. A star marks what is adsorbed. Each fragment is alone in its cell on a clean face, where a film that grows is crowded and rough. Energies are electronic, with no zero-point energy unless they say so. The slab is Ti48N48, with its lowest 48 atoms held, in a cell of 1.07 nm² by 22.5 Å, with a dipole correction. Its k-mesh is 2×2 shifted for structures and 3×3 for energies, which are extrapolated from a Gaussian smearing of 0.2 eV. Each energy had a search for lower electronic states. rev-vdW-DF2's also tested for a magnet, and the other methods have spin only where it found one. Free molecules and solids were relaxed in rev-vdW-DF2 too, in cells and meshes of their own, and each method has one cutoff for them and the slab. Atoms count as bonded within 1.22 times the sum of their covalent radii plus 0.1 Å, and hollows of different stacking aren't told apart. Wavenumbers are with the slab held still, so by the reduced mass the stretch of a bond to one of its atoms is too low, by up to about half where that atom is much the lighter.", "search": "The learned potential PET-MAD relaxed 40 starts, which were made by docking it at random sites. It then tried 16 changes to the lowest. Another learned potential relaxed 96 more starts. DFT relaxed 2 of the proposed structures.", "known_errors": ["Against 9 binding energies of H, O and small molecules on Ru, Rh and Ir, derived from measurements, the mean absolute error was 0.33 eV (29% of the mean size) in rev-vdW-DF2, 0.49 (43%) in r²SCAN+rVV10, 0.33 (29%) in optB88-vdW and 0.29 (25%) in RPBE. In rev-vdW-DF2, all of them were too strong. RPBE's error is mostly that of NH₃ and two alkanes, which it binds too weakly or not at all. In rev-vdW-DF2, 7 differences between them of over 0.2 eV (0.61 on average) were 25% off, and 100% had the right sign. So rev-vdW-DF2 missed our pass mark (0.2 eV and 25%, with differences under 50% off and 85% right in sign). Trends between faces are barely tested. No measured case had a halogen, a precursor or a large ligand, or was on Mo or a compound.", "A random 75 early fragments were searched again, about three times as hard and from another seed. In rev-vdW-DF2 that found a state over 0.1 eV lower (3% of a mean formation energy) in 6 of them, by at most 0.8 eV. The larger ones among them had had about 50 to 65 starts on PET-MAD, where later ones have 112."], "adsorption_energy_eV": {"reaction": "CH3OH(g) → CH3OH*", "rev-vdW-DF2": -0.73, "r²SCAN+rVV10": -0.84, "optB88-vdW": -0.79, "RPBE": -0.14, "range": "0.70 eV, 112% of their mean size (0.11 eV without RPBE)", "signs": "agree"}, "formation_energy_eV": {"reaction": "CH4(g) + H2O(g) → CH3OH* + H2(g)", "rev-vdW-DF2": 0.44, "r²SCAN+rVV10": 0.44, "optB88-vdW": 0.36, "RPBE": 1.14, "range": "0.78 eV, 131% of their mean size (0.08 eV without RPBE)", "signs": "agree"}, "desorption": {"about": "Whole, by detailed balance with an ideal gas, assuming that every collision sticks with no barrier, on 15 sites a nm². It may react sooner. The adsorbate's atoms vibrate harmonically on a rigid slab, with imaginary modes and those under 50 cm⁻¹ raised to that, which understates the entropy of what is loosely bound.", "°C": [200, 300, 400], "rev-vdW-DF2_zero_point_change_on_adsorbing_eV": 0.06, "free_energy_of_adsorption_at_10_Pa_eV": {"rev-vdW-DF2": [0.48, 0.72, 0.95], "r²SCAN+rVV10": [0.37, 0.6, 0.84], "optB88-vdW": [0.42, 0.65, 0.89]}, "log10_rate_constant_per_s": {"rev-vdW-DF2": [9.3, 10.4, 11.2], "r²SCAN+rVV10": [8.1, 9.4, 10.3], "optB88-vdW": [8.6, 9.8, 10.7], "range": [1.2, 1.0, 0.9]}, "unbound_at_this_structure_or_too_weakly_bound_for_a_rate_in": ["RPBE"]}, "in_rev-vdW-DF2": {"bonded": "O to 1 Ti", "bonds_to_the_slab_Å": {"O5–Ti(s)": [2.27]}, "own_bonds_Å": {"C1–H2": 1.1, "C1–H3": 1.1, "C1–H4": 1.1, "C1–O5": 1.44, "O5–H6": 0.98}, "bader_charge_e": -0.02, "bader_charges_e": {"C1": 0.46, "H2": 0.01, "H3": 0.03, "H4": 0.02, "O5": -1.1, "H6": 0.55}, "work_function_eV": {"clean": 3.17, "with_it": 2.74}, "d_band_centre_of_the_bonded_atoms_when_clean_eV": 0.79, "largest_move_of_a_slab_atom_Å": 0.07, "wavenumbers_cm-1": "64 78 118 165 171 251 507 991 1042 1133 1299 1412 1437 1453 2929 2998 3040 3554", "structure_Å": "C1 0.00 0.00 3.04; H2 -0.26 -0.21 4.08; H3 1.09 -0.04 2.91; H4 -0.37 1.00 2.74; O5 -0.54 -1.02 2.18; H6 -1.52 -1.02 2.23; Ti(s) -0.35 -0.96 -0.08"}, "run_times": ["a search for a fragment's poses with the learned potential PET-MAD (102 atoms): 117 s on 16 vCPUs (Intel Xeon).", "relaxations with a learned potential, and not DFT (102 atoms): 18 s on one shared H100.", "rev-vdW-DF2 relaxation of a slab, 3 runs (96 to 102 atoms): 72 to 113 s each on 16 vCPUs (AMD EPYC, Intel Xeon).", "rev-vdW-DF2 single point on a slab, with a search for lower electronic states, 3 runs (96 to 102 atoms): 50 to 317 s each on 16 vCPUs (AMD EPYC, Intel Xeon).", "r²SCAN+rVV10 single point on a slab, with a search for lower electronic states, 2 runs (96 to 102 atoms): 131 to 204 s each on 16 vCPUs (AMD EPYC).", "optB88-vdW single point on a slab, with a search for lower electronic states, 2 runs (96 to 102 atoms): 105 to 170 s each on 16 vCPUs (Intel Xeon).", "RPBE single point on a slab, with a search for lower electronic states, 2 runs (96 to 102 atoms): 47 to 49 s each on 16 vCPUs (AMD EPYC, Intel Xeon).", "rev-vdW-DF2 force constants of an adsorbate by finite differences in the DFT code (102 atoms): 670 s on 16 vCPUs (AMD EPYC)."]}